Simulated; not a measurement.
{"formula": "BiMg2VO6", "space_group": "Pnma", "property": "elastic stiffness", "method": {"name": "r²SCAN, from the stresses under strains of about 1% with the atoms relaxed, at 0 K", "program": "dft", "known_error": "In our tests of r²SCAN on semiconductors and insulators without moments, the bulk modulus was typically 6% from the measured one (167 crystals), and the shear modulus 4%, mostly too high (57)."}, "notes": ["The constants are the independent ones, in Voigt's notation, with x along a and y in the plane of a and b.", "The first three moduli are a polycrystal's, as Hill's means of Reuss's and Voigt's bounds, and they give the sound speeds and the Debye temperature. The hydrostatic bulk modulus is a single crystal's, in the limit of zero pressure. The minimum conductivity is Cahill's estimate of what vibrations alone would carry in the same solid fully disordered, at high temperature, and isn't the crystal's.", "An elastically stable crystal can still have unstable vibrations.", "The values leave out spin–orbit coupling.", "The remaining notes are on the crystal's structure and ground state.", "With spin–orbit coupling a gap in r²SCAN is usually too narrow, so it needn't be nearer the real one than the gap without."], "caution": "The crystal's structure or ground state is in some doubt; see the notes after the results.", "values": {"bulk_modulus_GPa": 87.0, "shear_modulus_GPa": 43.0, "young_modulus_GPa": 111, "poisson_ratio": 0.29, "elastically_stable": true, "elastic_constants_GPa": {"C11": 111, "C12": 41.1, "C13": 51.7, "C22": 236, "C23": 51.3, "C33": 184, "C44": 41.8, "C55": 31.2, "C66": 29.3}, "density_g_per_cm3": 5.09, "hydrostatic_bulk_modulus_GPa": 83.0, "bulk_modulus_bounds_GPa": [83.0, 91.0], "shear_modulus_bounds_GPa": [39.8, 46.2], "universal_anisotropy_index": 0.9, "bulk_over_shear_modulus": 2.02, "young_moduli_along_x_y_z_GPa": [93.6, 214, 155], "linear_compressibilities_along_x_y_z_per_TPa": [6.76, 2.45, 2.85], "longitudinal_sound_speed_km_per_s": 5.33, "transverse_sound_speed_km_per_s": 2.91, "mean_sound_speed_km_per_s": 3.24, "debye_temperature_K": 409, "minimum_lattice_thermal_conductivity_W_per_m_K": 1.1}, "measured": ["Measured on BiMg2(VO4)O2 (Cmcm): density 5.093 g/cm³ (single crystal, calculated from X-ray cell, single-crystal X-ray diffraction)."], "structure": {"cell": {"a": 12.247, "b": 5.451, "c": 7.909}, "sites": [["Bi", "4c", 0.0924, 0.25, 0.0121], ["Mg", "4c", 0.4062, 0.25, 0.1871], ["Mg", "4c", 0.4157, 0.25, 0.8014], ["V", "4c", 0.1985, 0.25, 0.4802], ["O", "4c", 0.2587, 0.25, 0.2888], ["O", "4c", 0.2938, 0.25, 0.6341], ["O", "8d", 0.0069, 0.5028, 0.8298], ["O", "8d", 0.1173, 0.5087, 0.4932]], "relaxed_in": "r²SCAN", "starting_structure": "a calculated one from the Materials Project"}, "ground_state": {"method": "r²SCAN", "program": "dft", "energy_above_hull_meV_per_atom": 4, "magnetic_order": "none"}, "notes_on_the_results": {"notes": ["The remaining notes are on the crystal's structure and ground state.", "The ground state's band edges weren't searched for again with spin–orbit coupling, so its gap with that may be too wide.", "Without spin–orbit coupling, a wide gap in r²SCAN of an oxide of Bi is typically within about 10% of the measured edge of absorption."]}, "run_times": {"this_property": ["r²SCAN relaxation in a fixed cell for the elastic constants, 7 runs (40 atoms, 36 k-points): from 31 s (4 steps) to 77 s (6 steps) on 16 vCPUs (Intel Xeon), summing to 5.7 min."]}}